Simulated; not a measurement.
{"formula": "LiInSnSe4", "space_group": "I-4", "property": "electric field gradients and quadrupole couplings", "method": {"name": "r²SCAN+rVV10", "program": "dft", "known_error": "In our tests on 74 crystals, 83 quadrupole couplings of various elements lay typically 10% from the measured ones, and within 25% four times in five, though small ones can be far off."}, "notes": ["The gradients are for atoms at rest. Vzz is the tensor's principal value of largest size. A coupling is the size of eQVzz/h, for the isotope's tabulated quadrupole moment Q (Stone, IAEA, INDC(NDS)-0833, 2021).", "Spin–orbit coupling is left out, which can move the gradients at and beside In and Sn. In our tests it moved some heavy elements' by next to nothing, and Bi's in Bi₂Se₃ by over half.", "The remaining notes are on the crystal's structure and ground state.", "The gap in r²SCAN+rVV10 is typically 20 to 30% too narrow, by our tests."], "structure": {"cell": {"a": 5.919, "c": 11.111}, "sites": [["Li", "2a", 0, 0, 0], ["In", "2b", 0, 0, 0.5], ["Sn", "2c", 0, 0.5, 0.25], ["Se", "8g", 0.2345, 0.2579, 0.8663]], "relaxed_in": "r²SCAN+rVV10", "starting_structure": "a calculated one, made by putting other elements into a structure from the Materials Project or the Crystallography Open Database and relaxing it with the learned potential PET-OMat"}, "values": {"sites": {"Li": {"Vzz_1e21_V_per_m2": 0.02, "asymmetry": 0.0, "isotope": "7Li", "quadrupole_coupling_size_MHz": 0.019, "highest_NQR_line_MHz": 0.01}, "In": {"Vzz_1e21_V_per_m2": 0.165, "asymmetry": 0.0, "Vzz_axis": "along c", "isotope": "115In", "quadrupole_coupling_size_MHz": 3.09, "highest_NQR_line_MHz": 0.515}, "Sn": {"Vzz_1e21_V_per_m2": 1.78, "asymmetry": 0.0}, "Se": {"Vzz_1e21_V_per_m2": -30.8, "asymmetry": 0.75}}}, "ground_state": {"method": "r²SCAN+rVV10", "program": "dft", "energy_above_hull_meV_per_atom": 30, "magnetic_order": "none"}, "notes_on_the_results": {"notes": ["By Löwdin's projections, In's p orbital along the axis of Vzz holds 0.52 electrons, and the two across it 0.53 each on average. These counts move charge from anions to cations, so they compare only between sites with like neighbours, and to about 0.03 electron. In our tests an imbalance of under 0.2 electron followed the gradient poorly."]}, "run_times": {"this_property": ["r²SCAN+rVV10 single point with electric field gradients (7 atoms, 200 k-points): 35 s on 4 vCPUs (Intel Xeon).", "r²SCAN+rVV10 single point (7 atoms, 200 k-points): 37 s on 4 vCPUs (Intel Xeon).", "Together these used 4.8 vCPU-minutes."]}}